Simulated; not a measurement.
{"formula": "Co2Zn2B", "space_group": "P4/mbm", "property": "plasma frequency and Fermi velocity", "method": {"name": "r²SCAN", "program": "The DFT code and BoltzTraP2 26.3.1", "known_error": "In our tests on 28 metals, its plasma frequencies missed the measured ones by 13% in the median and were mostly too high, most of all in the magnets Fe and FeSn, at 1.7 and 2.6 times the measured."}, "notes": ["BoltzTraP2 interpolated the bands from 250 irreducible k-points. The sums over the Fermi surface are at 300 K, without spin–orbit coupling. The plasma frequency is Drude's, unscreened. All electrons are taken to have one mean free path λ, which isn't calculated. Correlations that make electrons heavier are left out.", "These are the figures of the magnetic order that is given, and can change much with that order.", "The remaining notes are on the crystal's structure and ground state.", "r²SCAN puts the magnetic metals Cr, Fe and Co too low in energy beside many of their compounds, so one that has been made can seem unstable, most of all where that element is among its competing phases.", "r²SCAN can give a metal moments that are too large, or that the real one lacks, and can choose the wrong order."], "caution": "Some of these results are doubtful; see the notes after them.", "structure": {"cell": {"a": 5.226, "c": 4.035}, "sites": [["Co", "4g", 0.1537, 0.6537, 0], ["Zn", "4h", 0.3345, 0.8345, 0.5], ["B", "2a", 0, 0, 0]], "relaxed_in": "r²SCAN", "starting_structure": "a calculated one from the Alexandria database"}, "values": {"plasma_frequency_eV": 1.23, "rms_fermi_velocity_1e5_m_per_s": 2.35, "resistivity_times_mean_free_path_1e-16_ohm_m2": 93.9, "lowest_plasma_frequency_eV": 0.87, "highest_plasma_frequency_eV": 1.74, "resistivity_times_mean_free_path_along_best_axis_1e-16_ohm_m2": 77.9, "resistivity_times_mean_free_path_along_worst_axis_1e-16_ohm_m2": 105}, "ground_state": {"method": "r²SCAN", "program": "dft", "energy_above_hull_meV_per_atom": 105, "magnetic_order": "antiferromagnetic"}, "notes_on_the_results": {"notes": ["The plasma frequency is 0.87 eV in the ab plane and 1.74 along c, with a root mean square of 1.23. On their own k-mesh, these sums have 0.12 states per eV and atom at the Fermi level.", "The resistivity times λ is 105 × 10⁻¹⁶ Ω m² in the ab plane and 77.9 along c, with a harmonic mean of 93.9.", "In this method it has few carriers, whose number rests on a slight overlap of the bands, so these figures are only rough."]}, "run_times": {"this_property": ["r²SCAN single point with band energies, 5 runs (20 atoms, 384 k-points, spin-polarised): from 15 s (bands at 50 k-points) to 71 s (bands at 105 k-points) on 16 vCPUs, summing to 4.1 min.", "BoltzTraP2, band interpolation and Boltzmann transport, 3 runs (20 atoms): from 4 s (14 bands, 50 irreducible k-points) to 6 s (16 bands, 250 irreducible k-points) on 4 vCPUs (AMD EPYC), summing to 15 s.", "Together these used 66 vCPU-minutes."]}}